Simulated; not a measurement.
{"fragment": "SiHN(CH3)2", "formula": "SiC2H7N", "face": "IrSi(011)", "about": "Part of a network of reactions for the thermal atomic layer deposition of IrSi on itself. The slab was cut from the crystal at rev-vdW-DF2's lattice (a = 5.556, b = 3.295, c = 6.265 Å), and is 7.4 Å thick, with its lowest 50% of atoms held and Si outermost. In rev-vdW-DF2 it had the lowest surface energy, by only 1 to 3%, of 38 endings of 9 low-index faces that aren't polar, each in its smallest cell, at chemical potentials midway between those of the film's equilibria with its two neighbouring solids. In rev-vdW-DF2's tests of this slab with Cl, CO and an adatom, a finer k-mesh than the energies' moved an energy of adsorption by up to 0.03 eV (1.6%), and more held layers by 0.07 eV (4.1%), where the percentages are of those energies' mean size.", "method": "Plane-wave PAW DFT. rev-vdW-DF2 made the structures and vibrations, from starts that learned potentials proposed, and r²SCAN+rVV10, optB88-vdW and RPBE are single points on those structures. optB88-vdW is close kin to rev-vdW-DF2, so their agreement shows little, and RPBE has no dispersion, so it binds large fragments too weakly. A star marks what is adsorbed. Each fragment is alone in its cell on a clean face, where a film that grows is crowded and rough. Energies are electronic, with no zero-point energy unless they say so. The slab is Ir48Si48, with its lowest 48 atoms held, in a cell of 1.57 nm² by 25 Å, with a dipole correction. Its k-mesh is 2×2 shifted for structures and 2×2 shifted for energies, which are extrapolated from a Gaussian smearing of 0.2 eV. Each energy had a search for lower electronic states. rev-vdW-DF2's also tested for a magnet, and the other methods have spin only where it found one. Free molecules and solids were relaxed in rev-vdW-DF2 too, in cells and meshes of their own, and each method has one cutoff for them and the slab. Atoms count as bonded within 1.22 times the sum of their covalent radii plus 0.1 Å, and hollows of different stacking aren't told apart. Wavenumbers are with the slab held still, so by the reduced mass the stretch of a bond to one of its atoms is too low, by up to about half where that atom is much the lighter.", "search": "The learned potential PET-MAD relaxed 112 starts, which were made by docking it at random sites. It then tried 64 changes to the lowest. Another learned potential relaxed 144 more starts. DFT relaxed 3 of the proposed structures.", "known_errors": ["Against 9 binding energies of H, O and small molecules on Ru, Rh and Ir, derived from measurements, the mean absolute error was 0.33 eV (29% of the mean size) in rev-vdW-DF2, 0.49 (43%) in r²SCAN+rVV10, 0.33 (29%) in optB88-vdW and 0.29 (25%) in RPBE. In rev-vdW-DF2, all of them were too strong. RPBE's error is mostly that of NH₃ and two alkanes, which it binds too weakly or not at all. In rev-vdW-DF2, 7 differences between them of over 0.2 eV (0.61 on average) were 25% off, and 100% had the right sign. So rev-vdW-DF2 missed our pass mark (0.2 eV and 25%, with differences under 50% off and 85% right in sign). Trends between faces are barely tested. No measured case had a halogen, a precursor or a large ligand, or was on Mo or a compound.", "A random 75 early fragments were searched again, about three times as hard and from another seed. In rev-vdW-DF2 that found a state over 0.1 eV lower (3% of a mean formation energy) in 6 of them, by at most 0.8 eV. The larger ones among them had had about 50 to 65 starts on PET-MAD, where later ones have 112."], "first_starts_that_became_something_else_on_PET-MAD": {"SiN(CH3)2* + H*": 13}, "formation_energy_eV": {"reaction": "2 CH4(g) + NH3(g) + SiH4(g) → SiHN(CH3)2* + 4 H2(g)", "rev-vdW-DF2": -0.88, "r²SCAN+rVV10": -0.92, "optB88-vdW": -0.81, "RPBE": 0.64, "range": "1.56 eV, 192% of their mean size (0.11 eV without RPBE)", "signs": "differ, but only by RPBE's"}, "in_rev-vdW-DF2": {"bonded": "N to 1 Si; Si to 2 Ir and 1 Si", "bonds_to_the_slab_Å": {"N5–Si(s)": [1.95], "Si10–Ir(s)": [2.33, 2.35], "Si10–Si(s)": [2.81]}, "own_bonds_Å": {"C1–N5": 1.49, "N5–C6": 1.49, "N5–Si10": 1.93, "Si10–H11": 1.5}, "bader_charge_e": 0.52, "bader_charges_e": {"C1": 0.28, "N5": -1.5, "C6": 0.28, "Si10": 1.93}, "work_function_eV": {"clean": 4.95, "with_it": 4.26}, "d_band_centre_of_the_bonded_atoms_when_clean_eV": -2.11, "largest_move_of_a_slab_atom_Å": 0.31, "poses_and_their_eV_above_it_on_the_structures_mesh": [["N to 1 Si; Si to 2 Ir and 1 Si", 0.0], ["N to 1 Si; Si to 2 Ir and 1 Si", 0.38]], "structure_Å": "C1 0.00 0.00 2.82; H2 0.04 1.00 2.36; H3 -1.05 -0.24 3.05; H4 0.59 0.00 3.75; N5 0.54 -1.02 1.88; C6 0.47 -2.36 2.51; H7 0.89 -3.12 1.83; H8 1.04 -2.35 3.45; H9 -0.58 -2.61 2.73; Si10 2.29 -0.49 1.26; H11 2.76 0.24 2.48; Si(s) -0.26 -0.84 0.12; Ir(s) 1.68 0.39 -0.82; Ir(s) 3.68 -1.56 -0.30"}, "run_times": ["a search for a fragment's poses with the learned potential PET-MAD (107 atoms): 718 s on 16 vCPUs (Intel Xeon).", "relaxations with a learned potential, and not DFT (107 atoms): 23 s on one shared H100.", "rev-vdW-DF2 relaxation of a slab, 4 runs (96 to 107 atoms): 55 to 403 s each on 16 vCPUs (AMD EPYC, Intel Xeon).", "rev-vdW-DF2 single point on a slab, with a search for lower electronic states, 3 runs (96 to 107 atoms): 29 to 836 s each on 16 vCPUs (AMD EPYC, Intel Xeon).", "r²SCAN+rVV10 single point on a slab, with a search for lower electronic states, 2 runs (96 to 107 atoms): 116 to 155 s each on 16 vCPUs (AMD EPYC).", "optB88-vdW single point on a slab, with a search for lower electronic states, 2 runs (96 to 107 atoms): 31 to 200 s each on 16 vCPUs (AMD EPYC, Intel Xeon).", "RPBE single point on a slab, with a search for lower electronic states, 2 runs (96 to 107 atoms): 21 to 169 s each on 16 vCPUs (AMD EPYC, Intel Xeon).", "rev-vdW-DF2 force constants of an adsorbate by finite differences in the DFT code, 2 runs (107 atoms): 760 to 1,994 s each on 16 vCPUs (AMD EPYC, Intel Xeon)."]}